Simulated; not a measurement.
{"formula": "Tb3In5S12", "space_group": "P2_1/m", "property": "Bader charges", "method": {"name": "r²SCAN, with Bader's analysis of the density", "program": "our DFT code", "known_error": "In our tests on ten compounds of lanthanides with 4f in the core, our DFT code's charge on the lanthanide was 0.03 to 0.08 e higher than VASP's, and no other element's differed by more."}, "notes": ["Sites are numbered by element in the order of the structure's list, and are given only where an element's atoms differ by 0.05 e or more.", "A Bader charge is not an oxidation state: in a salt it's usually smaller, and in an alloy it also counts how the atoms share the space.", "Our own script averages the atoms' charges, and gives any maximum of the density on a bond between two like atoms of a non-metal or metalloid to those atoms.", "The remaining notes are on the crystal's structure and ground state.", "Tb is calculated as trivalent, with its 4f electrons held in the core, so their moment and levels are left out. Its PAW file is pslibrary's, regenerated with an added f projector that was set by agreement with VASP.", "The gap in r²SCAN is typically 20 to 30% too narrow, by our tests."], "values": {"mean_charges_e": {"Tb": 1.96, "In": 1.44, "S": -1.09}, "charges_of_unlike_sites_e": {"In1": 1.36, "In2": 1.46, "In3": 1.46, "In4": 1.46, "In5": 1.46, "S1": -1.07, "S2": -0.93, "S3": -1.19, "S4": -1.2, "S5": -1.14, "S6": -0.97, "S7": -1.12, "S8": -1.01, "S9": -0.9, "S10": -1.09, "S11": -1.17, "S12": -1.29}, "mean_basin_volumes_Å3": {"Tb": 15.9, "In": 16.1, "S": 27.0}}, "structure": {"cell": {"a": 10.963, "b": 3.893, "c": 21.336, "beta": 96.05}, "sites": [["Tb", "2e", 0.0288, 0.25, 0.412], ["Tb", "2e", 0.7131, 0.25, 0.7148], ["Tb", "2e", 0.914, 0.25, 0.2348], ["In", "2e", 0.2399, 0.25, 0.9413], ["In", "2e", 0.3512, 0.25, 0.6667], ["In", "2e", 0.5443, 0.25, 0.1744], ["In", "2e", 0.6506, 0.25, 0.527], ["In", "2e", 0.8339, 0.25, 0.8859], ["S", "2e", 0.0603, 0.25, 0.8596], ["S", "2e", 0.1354, 0.25, 0.038], ["S", "2e", 0.1643, 0.25, 0.2103], ["S", "2e", 0.2789, 0.25, 0.3876], ["S", "2e", 0.2919, 0.25, 0.7828], ["S", "2e", 0.4215, 0.25, 0.5526], ["S", "2e", 0.4866, 0.25, 0.2901], ["S", "2e", 0.6074, 0.25, 0.8422], ["S", "2e", 0.6205, 0.25, 0.0623], ["S", "2e", 0.7979, 0.25, 0.349], ["S", "2e", 0.8752, 0.25, 0.5085], ["S", "2e", 0.9635, 0.25, 0.6843]], "relaxed_in": "r²SCAN", "starting_structure": "a measured one from the Crystallography Open Database"}, "ground_state": {"method": "r²SCAN", "program": "our DFT code", "energy_above_hull_meV_per_atom": 6, "magnetic_order_without_4f_moments": "none"}, "run_times": {"this_property": ["Our DFT code, r²SCAN single point with Bader charges (40 atoms, 48 k-points): 32 s on 16 vCPUs (AMD EPYC)."]}}